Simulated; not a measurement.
{"formula": "SrPb2O2Se", "space_group": "P2_1/m", "property": "relaxed structure and formation energy", "method": {"name": "r²SCAN", "program": "dft", "known_error": "On oxides and halides in our tests, it missed measured formation enthalpies by 0.07 eV per atom and volumes by 1% on average. Its competing phases and elements may have used any of our builds. Put on one zero, their energies agreed within 0.13 meV per atom in nine of ten, but about one magnetic run in fifty ended in another state."}, "notes": ["A learned potential took the relaxation's first steps, and DFT finished it. No distortion of lower symmetry was looked for, except any that an order of spins or orbitals brings, so the crystal may be unstable against one.", "The values with spin–orbit coupling rest on a further run, with no atom moved. All the others leave it out. In our tests on four compounds of Pb, formation energies lay 0.12 eV per atom below measured enthalpies on average without the coupling, and 0.03 below with it.", "The hull is built from a list of measured and predicted phases of these elements, in the same method. Most of those were relaxed by a learned potential and then loosely by DFT, which in a few left the potential's cell as it was.", "Without spin–orbit coupling, which lowers free atoms of Tl, Pb, Bi and Po, the cohesive energy is too high.", "A label such as Pb1 counts that element's sites, in the structure's order.", "Our list of phases has no other structure of this formula, so none was compared.", "The gap in r²SCAN is typically 20 to 30% too narrow, by our tests.", "With spin–orbit coupling a gap in r²SCAN is usually too narrow, so it needn't be nearer the real one than the gap without."], "values": {"formation_energy_eV_per_atom": -1.643, "energy_above_hull_meV_per_atom": 0, "cohesive_energy_eV_per_atom": 4.25, "band_gap_eV": 2.31, "gap_is_direct": false, "least_direct_gap_eV": 2.45, "density_g_per_cm3": 7.21, "volume_Å3_per_atom": 23.54, "magnetic_order": "none", "formation_energy_with_spin_orbit_eV_per_atom": -1.577, "band_gap_with_spin_orbit_eV": 2.09, "least_direct_gap_with_spin_orbit_eV": 2.16, "dimensions_of_bonding": 3, "is_polar": false, "nearest_neighbours_Å": {"Pb–O": 2.2, "Sr–O": 2.49, "Pb–Se": 2.82}, "neighbours": {"Sr": "4 O (2 at 2.49 and 2 at 2.54 Å), 3 Se (1 at 3.35 and 2 at 3.65 Å) and 3 Pb (1 at 3.55, 1 at 3.62 and 1 at 3.70 Å)", "Pb1": "2 O at 2.20 Å (88° apart) and 1 Se at 2.82 Å [PbO₂Se trigonal pyramid]", "Pb2": "2 O at 2.20 Å (84° apart) and 1 Se at 3.03 Å [PbO₂Se trigonal pyramid]", "O": "2 Pb at 2.20 Å (118° apart) and 2 Sr at 2.49 and 2.54 Å", "Se": "2 Pb at 2.82 and 3.03 Å (86° apart) and 3 Sr (1 at 3.35 and 2 at 3.65 Å)"}, "shortest_distances_of_other_pairs_Å": {"Pb–Pb": 3.49, "Sr–Sr": 3.99}, "lowest_mixture_of_other_formulas": [{"formula": "PbO", "space_group": "P4/nmm", "share_of_atoms": 0.333, "formation_energy_eV_per_atom": -1.248, "structure_is_from": "the Materials Project"}, {"formula": "SrO", "space_group": "Fm-3m", "share_of_atoms": 0.333, "formation_energy_eV_per_atom": -2.976, "structure_is_from": "the Materials Project"}, {"formula": "PbSe", "space_group": "Fm-3m", "share_of_atoms": 0.333, "formation_energy_eV_per_atom": -0.676, "structure_is_from": "the Materials Project"}], "energy_above_that_mixture_meV_per_atom": -10}, "structure": {"cell": {"a": 7.047, "b": 6.002, "c": 7.067, "beta": 109.11}, "sites": [["Sr", "2e", 0.1679, 0.25, 0.4565], ["Pb", "2e", 0.0772, 0.25, 0.9215], ["Pb", "2e", 0.6306, 0.25, 0.1487], ["O", "4f", 0.1304, 0.5039, 0.7206], ["Se", "2e", 0.6571, 0.25, 0.7298]], "relaxed_in": "r²SCAN", "before_relaxation": {"source": "a calculated one from the Alexandria database", "space_group": "P2_1/m", "cell": {"a": 7.111, "b": 6.077, "c": 7.232, "beta": 109.19}, "sites": [["Sr", "2e", 0.1658, 0.25, 0.4601], ["Pb", "2e", 0.0757, 0.25, 0.9187], ["Pb", "2e", 0.6317, 0.25, 0.1502], ["O", "4f", 0.1268, 0.5038, 0.7174], ["Se", "2e", 0.6532, 0.25, 0.739]]}}, "notes_on_the_results": {"notes": ["Through its 4 O and 3 Se, Sr shares edges with 4 Sr and 4 Pb, and corners with 2 Sr and 6 Pb. Through its 2 O and 1 Se, Pb1 shares edges with 3 Sr, and corners with 1 Sr and 3 Pb (Pb–O/Se–Pb 86 to 118°). Through its 2 O and 1 Se, Pb2 shares an edge with 1 Sr, and corners with 5 Sr and 3 Pb (Pb–O/Se–Pb 86 to 118°).", "The formation energy is relative to fcc Sr (ferromagnetic in r²SCAN, unlike the real metal; the moments lower that metal by about 8 meV per Sr atom), fcc Pb, O₂ molecules and trigonal Se.", "The relaxed crystal is itself among the listed phases, one from Alexandria.", "No moments survive from a start with parallel spins.", "The band gap is indirect, from a point near k = (0.01, 0.47, −0.04) to a point near k = (0.17, 0.22, −0.43). The least direct gap lies at a point near k = (0.5, 0.18, −0.5). Here k is in the reciprocal axes of the conventional cell."]}, "run_times": {"relaxation_and_ground_state": ["The learned potential PET-MAD, first guess at the structure, which DFT may not use (12 atoms): 8 s on 4 vCPUs (AMD EPYC).", "r²SCAN single point, 3 runs (12 atoms): from 9 s (24 k-points) to 30 s (150 k-points) on 4 vCPUs (Intel Xeon), summing to 54 s.", "r²SCAN relaxation (12 atoms, 36 k-points, 7 steps): 27 s on 4 vCPUs (Intel Xeon).", "r²SCAN single point with band energies (12 atoms, 36 k-points, bands at 101 k-points): 14 s on 16 vCPUs (Intel Xeon).", "r²SCAN single point with band energies, 2 runs (12 atoms, 36 k-points): 18 s (bands at 29 k-points) and 27 s (bands at 44 k-points) on 4 vCPUs (Intel Xeon).", "r²SCAN+SOC single point with band energies, 2 runs (12 atoms, 24 k-points): 16 s (bands at 15 k-points) and 24 s (with a search for the band edges over many further k-points) on 16 vCPUs (Intel Xeon).", "Together these used 23 vCPU-minutes."]}}